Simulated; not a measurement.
{"formula": "Y2GeO5", "space_group": "C2/c", "property": "spin–orbit splittings at the band edges", "method": {"name": "r²SCAN with spin–orbit coupling", "program": "dft", "known_error": "In our tests on 11 semiconductors with no atom heavier than tellurium, r²SCAN's split-off energies were typically 5% under the measured ones (in Carrier and Wei, arXiv:cond-mat/0403409), while its gaps are usually too narrow, and its spin splittings have had only one test against measurement (Sakano et al., arXiv:1205.3005)."}, "notes": ["The bands, and so the gap, were made self-consistent with spin–orbit coupling, with no atom moved.", "The crystal has an inversion, which with time reversal keeps every level twofold, so no band's spins are split.", "The remaining notes are on the crystal's structure and ground state.", "The gap in r²SCAN is typically 20 to 30% too narrow, by our tests."], "values": {"r²SCAN_gap_without_the_coupling_eV": 4.81, "r²SCAN_gap_with_the_coupling_eV": 4.81, "valence_top_at": "Γ", "conduction_bottom_at": "Γ", "valence_spin_splitting_meV": 0, "valence_spin_splitting_coefficient_α_eV_Å": 0, "conduction_spin_splitting_meV": 0, "conduction_spin_splitting_coefficient_α_eV_Å": 0}, "structure": {"cell": {"a": 14.876, "b": 6.838, "c": 10.467, "beta": 121.89}, "sites": [["Y", "8f", 0.0351, 0.2422, 0.4649], ["Y", "8f", 0.1376, 0.1278, 0.8371], ["Ge", "8f", 0.1848, 0.4056, 0.3084], ["O", "8f", 0.0168, 0.0973, 0.8972], ["O", "8f", 0.0842, 0.4953, 0.1341], ["O", "8f", 0.1167, 0.2029, 0.3232], ["O", "8f", 0.1965, 0.1542, 0.6757], ["O", "8f", 0.2043, 0.4258, 0.9458]], "relaxed_in": "r²SCAN", "starting_structure": "a measured one from the Crystallography Open Database"}, "ground_state": {"method": "r²SCAN", "program": "dft", "energy_above_hull_meV_per_atom": 0, "magnetic_order": "none"}, "notes_on_the_results": {"notes": ["Without the coupling, neither edge is a threefold level that lies clear of the other bands, so no split-off energy is given."]}, "run_times": {"this_property": ["r²SCAN+SOC single point with band energies (32 atoms, 24 k-points, with a search for the band edges): 32 min on 16 vCPUs (AMD EPYC)."]}}